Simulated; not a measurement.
{"formula": "RhPdBi6", "space_group": "C2/m", "property": "orbital make-up of the electronic states", "method": {"name": "r²SCAN+rVV10, with Löwdin's projections of the states", "program": "our DFT code", "known_error": "In our tests on 61 crystals, our DFT code and VASP agreed within 0.05 eV on a centre and 1 point on a share nine times in ten, but another choice of orbitals often changes a share by 10 to 60% of itself, and typically moves a centre by 0.1 eV, or by 0.3 for an early metal's d and 0.7 for a metal's p."}, "notes": ["Our DFT code projects the states on free atoms' orbitals, made orthogonal by Löwdin's method, and our own script averages over energy, so counts and shares are approximate.", "A shell's centre is the mean energy of the middle 80% of its filled states, over all its element's atoms, and its marks are the means around their 10% and 90% points. Its count includes its share of the bonds, so a formally empty shell has one too.", "Energies are from the Fermi level, and states are counted down to −12 eV, or −17 for Bi 6s and Bi 6p. A shell may have gaps between its marks, so its centre is a mean and needn't be a level. Weight in a distant band can pull a mark far out, and the centre too.", "Densities of states are of both spins, and are converged to about 5%, except beside narrow peaks and in dips. Those at the Fermi level are averaged over about 0.1 eV, so beside a steep edge they take in its tail.", "The rest of the states lies in shells that aren't named, such as most elements' outer s, or in no orbital, as between the atoms. Most metals' empty p shells aren't projected on, so their neighbours' counts and shares take in part of that weight.", "These states are calculated without spin–orbit coupling, which would split Bi 6p."], "values": {"filled_shells": {"Rh 4d": {"electrons_per_atom": 8.4, "centre_eV": -2.7, "lower_mark_eV": -4.3, "upper_mark_eV": -1.4}, "Pd 4d": {"electrons_per_atom": 9.2, "centre_eV": -3.74, "lower_mark_eV": -4.8, "upper_mark_eV": -2.5}, "Bi 6s": {"electrons_per_atom": 1.8, "centre_eV": -11.09, "lower_mark_eV": -12.7, "upper_mark_eV": -7.0}, "Bi 6p": {"electrons_per_atom": 3.1, "centre_eV": -2.93, "lower_mark_eV": -6.3, "upper_mark_eV": -0.9}}, "states_at_the_fermi_level_per_eV_per_atom": 0.41, "mean_states_per_eV_per_atom_in_ranges_from_the_fermi_level": {"−1.5 to 0 eV": 0.5, "−0.3 to 0 eV": 0.35, "0 to 0.3 eV": 0.48, "0 to 1.5 eV": 0.45}, "shares_at_the_fermi_level_percent": {"Bi 6p": 57, "Rh 4d": 17, "Bi 6s": 12, "Pd 4d": 10, "the rest": 4}, "states_at_the_fermi_level_per_eV_per_atom_of_its_element": {"Rh 4d": 0.57, "Pd 4d": 0.31, "Bi 6s": 0.068, "Bi 6p": 0.31}}, "structure": {"cell": {"a": 13.738, "b": 9.736, "c": 9.746, "beta": 134.82}, "sites": [["Rh", "4e", 0.25, 0.25, 0], ["Pd", "4f", 0.25, 0.25, 0.5], ["Bi", "4i", 0.1561, 0, 0.3149], ["Bi", "4i", 0.1681, 0, 0.0124], ["Bi", "8j", 0.0025, 0.3423, 0.8403], ["Bi", "8j", 0.1574, 0.1625, 0.6608]], "relaxed_in": "r²SCAN+rVV10", "starting_structure": "a calculated one from the Alexandria database"}, "ground_state": {"method": "r²SCAN+rVV10", "program": "our DFT code", "energy_above_hull_meV_per_atom": 29, "magnetic_order": "none"}, "notes_on_the_results": {"notes": ["Within 1.5 eV of the Fermi level the density of states, per eV and atom and averaged over about 0.1 eV, is highest (0.88) at the lower end of that range. Within 1.5 eV of the Fermi level it is lowest (0.15) at −0.35 eV."]}, "run_times": {"this_property": ["Our DFT code, r²SCAN+rVV10 single point with density of states (16 atoms, 5×5×5 k-mesh, 10×10×10 k-mesh for the density of states): 3.2 min on 16 vCPUs (Intel Xeon)."]}}